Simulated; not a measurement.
{"formula": "Ba7Fe7F34", "space_group": "C2/m", "property": "effective masses", "method": {"name": "r²SCAN+U without spin–orbit coupling or phonons, as the bare bands' conductivity masses, averaged over each edge's carriers at 300 K", "program": "The DFT code and BoltzTraP2 26.3.1", "known_error": "Our tests don't cover masses that fail their checks, or that are from a gap under 0.1 eV."}, "notes": ["Carrier masses, by BoltzTraP2 on the DFT code's bands in r²SCAN+U without spin–orbit coupling, whose gap is 1.07 eV. They are averaged over the carriers in all of a band edge's valleys at 300 K, with one relaxation time. Below, k is in the reciprocal axes of the conventional cell. The figures in these notes are only a guide, and aren't given as values.", "Values are capped at 50 mₑ. A heavier mass is only rough, and the interpolation's noise can make it far too light.", "These masses can depend strongly on the U, and with the same U two codes differed by a quarter in one of our tests. Real carriers in such a crystal may hop as small polarons, which are left out.", "The remaining notes are on the crystal's structure and ground state.", "In our tests on five chlorides and bromides, the gap in r²SCAN with a U was up to 1.5 eV too narrow. We have tested no fluoride, whose gap may be several eV too narrow.", "r²SCAN+U can choose the wrong magnetic order, or give one to a crystal that really has none."], "caution": "Some of these results are doubtful; see the notes after them.", "structure": {"cell": {"a": 17.067, "b": 11.383, "c": 7.692, "beta": 101.89}, "sites": [["Ba", "2a", 0, 0, 0], ["Ba", "4i", 0.2641, 0, 0.1312], ["Ba", "8j", 0.1412, 0.2989, 0.2975], ["Fe", "2d", 0, 0.5, 0.5], ["Fe", "4i", 0.1745, 0, 0.5413], ["Fe", "8j", 0.1098, 0.243, 0.7993], ["F", "4i", 0.1133, 0, 0.3025], ["F", "4i", 0.2533, 0, 0.7624], ["F", "4i", 0.4359, 0, 0.6829], ["F", "8j", -0.0004, 0.2053, 0.2026], ["F", "8j", 0.085, 0.3621, 0.6117], ["F", "8j", 0.1087, 0.1233, 0.6111], ["F", "8j", 0.1198, 0.3688, 0.9677], ["F", "8j", 0.134, 0.1304, 0.9958], ["F", "8j", 0.2217, 0.2602, 0.8045], ["F", "8j", 0.2392, 0.1182, 0.4552]], "relaxed_in": "r²SCAN+U (U = 2.5 eV on Fe)", "starting_structure": "a calculated one from the Materials Project"}, "values": {"electron_mass_mₑ": null, "hole_mass_mₑ": null}, "ground_state": {"method": "r²SCAN+U", "program": "dft", "energy_above_hull_meV_per_atom": 0, "magnetic_order": "ferrimagnetic", "kind_of_order_is_decided_in_this_method": false}, "notes_on_the_results": {"notes": ["Electrons, whose edge lies at the zone-boundary point k = (1, 0, 0): 130 mₑ along b, 6600 at 3° from the normal to the ab plane and 9800 at 3° from a, with a harmonic mean of 390. Their density-of-states mass, that of one band with both spins which would hold as many carriers as all their valleys do, is 19.6 mₑ. At the edge's own wavevector, the next band of its spin lies 0.02 eV higher. Among the states within 0.1 eV of the edge, that vertical distance falls to zero. The other spin's edge lies about 0.10 eV higher.", "Holes, whose edge lies at the zone-boundary point k = (0.5, 0.5, 0): over 100000 mₑ in all directions. Their band comes within 0.02 eV of that edge at the zone-boundary point k = (1, 0, 0), where the gap counts as direct. Their density-of-states mass, that of one band with both spins which would hold as many carriers as all their valleys do, is 14.2 mₑ. At the edge's own wavevector, the next band of its spin lies 2.73 eV lower. Among the states within 0.1 eV of the edge, that vertical distance falls to about 2.68 eV. The other spin's edge lies about 1.71 eV lower.", "The interpolation failed our checks on a uniform k-mesh of 72 points, so these masses are from one of 4,608, with any finer points near the band edges.", "These masses aren't settled, since they fail our usual checks: the holes' interpolated slopes are too far from the calculated ones.", "The remaining notes are on the crystal's structure and ground state.", "The magnetic order is undecided, since the lowest states are too close to rank with confidence."]}, "run_times": {"this_property": ["r²SCAN+U single point with band energies, 73 runs (48 atoms, 60 k-points, spin-polarised): from 39 s (bands at 2 k-points) to 4.2 min (bands at 160 k-points) on 16 vCPUs (AMD EPYC), summing to 3.8 h.", "BoltzTraP2, band interpolation and Boltzmann transport, 4 runs (48 atoms, 19 bands): from 5 s (25 irreducible k-points) to 9 s (830 irreducible k-points) on 4 vCPUs (AMD EPYC), summing to 26 s.", "BoltzTraP2, band interpolation and Boltzmann transport (48 atoms, 19 bands, 6,469 irreducible k-points): 8.3 min on 32 vCPUs (Intel Xeon).", "Together these used 66 vCPU-hours."]}}